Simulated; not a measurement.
{"formula": "MnPtTeO6", "space_group": "P-31c", "property": "dielectric response", "method": {"name": "r²SCAN+U (U = 1.7 eV on Mn) finite displacements for the vibrations and the Born charges, by forces and Berry phases, and HSE06 perturbation theory for the electronic permittivity, at 0 K, in its magnetic order", "program": "dft", "known_error": "In our tests of this method on magnetic insulators in which HSE06 gave a value, most of them with a U, the electronic permittivity was typically 5% from the measured one (12 crystals, whose mean errors reached 10%), and the static one typically 7% (15, many measured at room temperature, whose mean errors reached 21%)."}, "notes": ["Perturbation theory here doesn't take r²SCAN with spin, so the electronic permittivity is HSE06's, on the same structure.", "The indices and the reflectance, at normal incidence, hold well below the gap and above the vibrations, and the polarisability is by Clausius and Mossotti's relation. A single permittivity is a mean over directions, and the single index and the reflectance follow from the mean electronic permittivity. The principal indices are listed lowest first, and the birefringence is their spread.", "Tensors have x along a and y in the plane of a and b, and a Born tensor is that of the atom at its site's listed position, with a row for each direction of the field.", "The listed frequencies are harmonic, at Γ and transverse, with each degenerate set given once. Stability away from Γ wasn't calculated.", "The values leave out spin–orbit coupling.", "The remaining notes are on the crystal's structure and ground state.", "In our tests on oxides of divalent Mn or Ni, the gap in r²SCAN with a U was mostly too narrow, by up to 1.8 eV.", "r²SCAN+U can choose the wrong magnetic order, or give one to a crystal that really has none."], "structure": {"cell": {"a": 5.168, "c": 9.218}, "sites": [["Mn", "2b", 0, 0, 0], ["Pt", "2c", "1/3", "2/3", 0.25], ["Te", "2d", "2/3", "1/3", 0.25], ["O", "12i", 0.0093, 0.3585, 0.6353]], "relaxed_in": "r²SCAN+U (U = 1.7 eV on Mn)", "starting_structure": "a calculated one from the Alexandria database"}, "values": {"static_permittivity": 10.5, "electronic_permittivity": 4.73, "ionic_permittivity": 5.79, "refractive_index": 2.17, "principal_refractive_indices": [1.927, 2.288, 2.288], "birefringence": 0.361, "reflectance_below_the_gap": 0.137, "electronic_polarisability_Å3_per_formula_unit": 14.1, "static_permittivity_tensor": [[11.3, 0, 0], [0, 11.3, 0], [0, 0, 8.95]], "electronic_permittivity_tensor": [[5.23, 0, 0], [0, 5.23, 0], [0, 0, 3.71]], "born_charges_e": [{"site": "Mn", "mean": 2.86, "tensor": [[2.7, 0.1, 0], [-0.1, 2.7, 0], [0, 0, 3.19]]}, {"site": "Pt", "mean": 2.59, "tensor": [[3.13, 0, 0], [0, 3.13, 0], [0, 0, 1.53]]}, {"site": "Te", "mean": 4.86, "tensor": [[5.84, 0, 0], [0, 5.84, 0], [0, 0, 2.88]]}, {"site": "O", "mean": -1.72, "tensor": [[-2.45, -0.51, 0.42], [-0.08, -1.44, -0.37], [0.42, -0.39, -1.27]]}], "infrared_active_frequencies_cm-1": [151, 153, 173, 192, 233, 263, 297, 338, 521, 555, 585, 593, 599, 652], "permittivity_that_each_adds": [1.23, 0.09, 1.45, 0.17, 0.02, 0.02, 0.21, 0.39, 1.74, 0.0, 0.09, 0.01, 0.32, 0.05], "other_optical_frequencies_cm-1": [67, 106, 172, 215, 269, 290, 303, 355, 364, 380, 526, 541, 568, 585, 594, 598, 640, 645, 647, 676], "highest_polar_longitudinal_frequency_cm-1": 684}, "ground_state": {"method": "r²SCAN+U", "program": "dft", "energy_above_hull_meV_per_atom": 0, "magnetic_order": "antiferromagnetic"}, "notes_on_the_results": {"notes": ["Of the 5.79 that the ions add to the mean permittivity, 1.74 comes from the vibration at 521 cm⁻¹ (kinetic energy 88% O), 1.45 from that at 173 cm⁻¹ (88% Mn) and 1.23 from that at 151 cm⁻¹ (53% Mn, 27% Pt and 11% Te). The polar vibrations' mean frequency, weighted by what each adds and taken over inverse squares, is 215 cm⁻¹.", "The lowest optical vibration's kinetic energy is 50% Pt, 29% Te and 21% O, and the highest one's 84% O.", "The structure's symmetry forbids piezoelectricity.", "For comparison, the crystal was relaxed again and calculated wholly in PBEsol, with a U of 3.9 eV on Mn. Its volume there is 0.2% larger. Its gap on the k-mesh is then 1.74 eV. That gives a mean electronic permittivity of 5.74 and a static one of 11.8, with the lowest vibration at 65 cm⁻¹. That relaxation, and any run in PBEsol with phonons or Berry phases, count in this record's times, but not in its values."]}, "run_times": {"this_property": ["r²SCAN+U finite-difference Γ-point phonons with their ground state (18 atoms, 75 k-points, spin-polarised): 4.8 min on 16 vCPUs (Intel Xeon).", "r²SCAN+U single point with Berry-phase polarisation, 10 runs (18 atoms, 144 k-points, spin-polarised): 15 to 36 s each on 16 vCPUs, summing to 3.5 min.", "HSE06 single point (18 atoms, 32 k-points, spin-polarised): 19 s on 16 vCPUs (AMD EPYC).", "HSE06 DFPT permittivity and Born charges with their ground state (18 atoms, 32 k-points, further k-points of its own for the field's response, spin-polarised): 6.1 min on 32 vCPUs (Intel Xeon).", "PBEsol+U single point (18 atoms, 48 k-points, spin-polarised): 9 s on 4 vCPUs (AMD EPYC).", "PBEsol+U single point (18 atoms, 196 k-points, spin-polarised): 10 s on 16 vCPUs (AMD EPYC).", "PBEsol+U relaxation (18 atoms, 48 k-points, spin-polarised, 6 steps): 11 s on 16 vCPUs (AMD EPYC).", "PBEsol+U single point with band energies, 2 runs (18 atoms, 196 k-points, spin-polarised): 12 s (bands at 56 k-points) and 18 s (bands at 73 k-points) on 16 vCPUs (AMD EPYC).", "PBEsol+U DFPT Γ-point phonons, permittivity and Born charges with their ground state (18 atoms, 75 k-points, further k-points of its own for the field's response, spin-polarised): 75 s on 16 vCPUs (Intel Xeon).", "Together these used 6.1 vCPU-hours."]}}